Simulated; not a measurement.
{"formula": "YCl2F", "space_group": "Immm", "property": "spin–orbit splittings at the band edges", "method": {"name": "r²SCAN with spin–orbit coupling", "program": "dft", "known_error": "In our tests on 11 semiconductors with no atom heavier than tellurium, r²SCAN's split-off energies were typically 5% under the measured ones (in Carrier and Wei, arXiv:cond-mat/0403409), while its gaps are usually too narrow, and its spin splittings have had only one test against measurement (Sakano et al., arXiv:1205.3005)."}, "notes": ["The bands, and so the gap, were made self-consistent with spin–orbit coupling, with no atom moved.", "The crystal has an inversion, which with time reversal keeps every level twofold, so no band's spins are split.", "Coordinates of k are in the reciprocal axes of the conventional cell.", "The remaining notes are on the crystal's structure and ground state.", "The gap of a halide in r²SCAN+rVV10 is typically 25 to 35% too narrow, by our tests."], "caution": "The crystal's structure or ground state is in some doubt; see the notes after the results.", "structure": {"cell": {"a": 3.998, "b": 4.311, "c": 11.305}, "sites": [["Y", "2a", 0, 0, 0], ["Cl", "4j", 0.5, 0, 0.1548], ["F", "2d", 0.5, 0, 0.5]], "relaxed_in": "r²SCAN+rVV10", "starting_structure": "a calculated one from the Alexandria database"}, "values": {"r²SCAN_gap_without_the_coupling_eV": 4.81, "r²SCAN_gap_with_the_coupling_eV": 4.8, "valence_top_at": "near k = (0, 0.39, 0)", "conduction_bottom_at": "zone-boundary point k = (0, 0, 1)", "valence_spin_splitting_meV": 0, "valence_spin_splitting_coefficient_α_eV_Å": 0, "conduction_spin_splitting_meV": 0, "conduction_spin_splitting_coefficient_α_eV_Å": 0}, "ground_state": {"method": "r²SCAN+rVV10", "program": "dft", "energy_above_hull_meV_per_atom": 57, "magnetic_order": "none"}, "notes_on_the_results": {"notes": ["Without the coupling, neither edge is a threefold level that lies clear of the other bands, so no split-off energy is given.", "The remaining notes are on the crystal's structure and ground state.", "Another structure of this formula, one built by analogy with a form of TbCl₂F, in space group C2/c, lies 53 meV per atom below the crystal."]}, "run_times": {"this_property": ["r²SCAN single point, 2 runs (4 atoms): 6 s (120 k-points) and 10 s (400 k-points) on 4 vCPUs (Intel Xeon).", "r²SCAN single point with band energies, 2 runs (4 atoms, 120 k-points): 8 s (bands at 30 k-points) and 10 s (bands at 117 k-points) on 4 vCPUs (Intel Xeon).", "r²SCAN+SOC single point with band energies (4 atoms, 120 k-points, with a search for the band edges over many further k-points): 11 s on 16 vCPUs (Intel Xeon).", "Together these used 5.2 vCPU-minutes."]}}